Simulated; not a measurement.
{"series": "Permittivity and gap: rutile TiO₂ with n times 1 Sc for Ti and 1 interstitial H, in the lowest arrangement found, stress-free", "what_changes": "the share", "about": "These values are gathered from the members' own records, and the series may have further members that aren't given here. A pair of members is compared in the methods that have both. The methods disagree on it if two put it in opposite orders, each by more than any stated margin, and it's otherwise too close to tell if one is within that margin. Signs are counted likewise. A percentage is null where the mean size is within the margin. Agreement between methods doesn't show that they're right.", "quantities": [{"quantity": "1000 over the mean static permittivity", "methods_and_checks": [{"for": ["n = 0"], "about": "DFT in VASP at 0 K, in small ordered cells, from structures that the learned potential PET-MAD proposed. Each functional has its own relaxations. A ferroelectric cell's permittivity is that of one frozen domain. So a dopant or strain that makes it more polar can lower it here, and yet raise it at room temperature, by bringing the Curie point nearer. No such permittivity has a check against measurements. Of the checks against measurements that bear on such cells, r²SCAN+rVV10 passed 1 and missed 2, as the members' records say. Undoped rutile TiO₂ is much too soft here. Its permittivity in r²SCAN+rVV10 is about 270 along a and 440 along c, against a measured 90 and 167 at room temperature, and 115 and 251 at 4 K (Samara and Peercy). So it probably turns polar too readily with strain or dopants. In PBEsol even the stress-free crystal distorts, by its vibration at (½, ½, ¼), which the real one doesn't."}, {"for": ["n = 1 in 16 formula units, Ti₁₅ScHO₃₂", "n = 1 in 8 formula units, Ti₇ScHO₁₆", "n = 2 in 8 formula units, Ti₆Sc₂H₂O₁₆"], "about": "DFT in VASP at 0 K, in small ordered cells, from structures that the learned potential PET-MAD proposed. Each functional has its own relaxations. A ferroelectric cell's permittivity is that of one frozen domain. So a dopant or strain that makes it more polar can lower it here, and yet raise it at room temperature, by bringing the Curie point nearer. No such permittivity has a check against measurements. Of the checks against measurements that bear on such cells, r²SCAN+rVV10 passed 1 and missed 3, as the members' records say. It missed the check of changes with doping and alloying. A doped cell is one arrangement in one shape of cell, either of which can decide the sign of a change. Undoped rutile TiO₂ is much too soft here. Its permittivity in r²SCAN+rVV10 is about 270 along a and 440 along c, against a measured 90 and 167 at room temperature, and 115 and 251 at 4 K (Samara and Peercy). So it probably turns polar too readily with strain or dopants. In PBEsol even the stress-free crystal distorts, by its vibration at (½, ½, ¼), which the real one doesn't."}], "members": [{"member": "n = 0", "note": "Its own record lists a doubt.", "r²SCAN+rVV10": 3.1, "PBEsol": 2.1, "LDA": 4.1}, {"member": "n = 1 in 16 formula units, Ti₁₅ScHO₃₂", "note": "By formal charges, its ions' shifts give a polarisation in µC/cm² of 5.3 in r²SCAN+rVV10, 7.8 in PBEsol and 3.8 in the LDA. Its own record lists a doubt.", "r²SCAN+rVV10": 4.8, "PBEsol": 4.8, "LDA": 5.8}, {"member": "n = 1 in 8 formula units, Ti₇ScHO₁₆", "note": "By formal charges, its ions' shifts give a polarisation in µC/cm² of 9.4 in r²SCAN+rVV10, 10.6 in PBEsol and 7 in the LDA.", "r²SCAN+rVV10": 11.7, "PBEsol": 10.4, "LDA": 11.5}, {"member": "n = 2 in 8 formula units, Ti₆Sc₂H₂O₁₆", "note": "As the cell repeats, its added Sc atoms form endless rows of sites under 4.7 Å apart. By formal charges, its ions' shifts give a polarisation in µC/cm² of 9.5 in r²SCAN+rVV10, 9.6 in PBEsol and 6.3 in the LDA.", "r²SCAN+rVV10": 23.8, "PBEsol": 22.4, "LDA": 21.4}], "agreement": {"margin": 0.4, "all methods": {"on_each_member's_sign": {"agree": 4, "disagree": 0}, "on_each_pair's_order": {"agree": 6, "disagree": 0}}, "PBEsol against r²SCAN+rVV10": {"on_each_member's_sign": {"agree": 4, "disagree": 0}, "on_each_pair's_order": {"agree": 6, "disagree": 0}, "mean_difference": -0.925, "mean_absolute_difference_as_percent_of_the_mean_size": 8.5, "mean_absolute_difference_in_changes_between_members_as_percent_of_their_mean_size": 6.5}, "LDA against r²SCAN+rVV10": {"on_each_member's_sign": {"agree": 4, "disagree": 0}, "on_each_pair's_order": {"agree": 6, "disagree": 0}, "mean_difference": -0.15, "mean_absolute_difference_as_percent_of_the_mean_size": 10.6, "mean_absolute_difference_in_changes_between_members_as_percent_of_their_mean_size": 16.5}}}, {"quantity": "the permittivity between fields of ±1 MV/cm along the most polarisable axis", "methods_and_checks": [{"for": ["n = 0"], "about": "DFT in VASP at 0 K, in small ordered cells, from structures that the learned potential PET-MAD proposed. Each functional has its own relaxations. Of the checks against measurements that bear on such cells, r²SCAN+rVV10 passed none and missed 1, as the members' records say."}, {"for": ["n = 1 in 16 formula units, Ti₁₅ScHO₃₂", "n = 1 in 8 formula units, Ti₇ScHO₁₆", "n = 2 in 8 formula units, Ti₆Sc₂H₂O₁₆"], "about": "DFT in VASP at 0 K, in small ordered cells, from structures that the learned potential PET-MAD proposed. Each functional has its own relaxations. Of the checks against measurements that bear on such cells, r²SCAN+rVV10 passed none and missed 1, as the members' records say. A doped cell is one arrangement in one shape of cell, either of which can decide the sign of a change."}], "members": [{"member": "n = 0", "note": "Its own record lists a doubt.", "r²SCAN+rVV10": 304.0, "PBEsol": 415.0, "LDA": 272.0}, {"member": "n = 1 in 16 formula units, Ti₁₅ScHO₃₂", "note": "The field switches it in PBEsol. Its own record lists a doubt.", "r²SCAN+rVV10": 240.0, "PBEsol": 310.0, "LDA": 211.0}, {"member": "n = 1 in 8 formula units, Ti₇ScHO₁₆", "r²SCAN+rVV10": 86.9, "PBEsol": 102.0, "LDA": 90.5}, {"member": "n = 2 in 8 formula units, Ti₆Sc₂H₂O₁₆", "note": "As the cell repeats, its added Sc atoms form endless rows of sites under 4.7 Å apart.", "r²SCAN+rVV10": 42.7, "PBEsol": 47.1, "LDA": 46.4}], "agreement": {"margin": 8.2, "all methods": {"on_each_member's_sign": {"agree": 4, "disagree": 0}, "on_each_pair's_order": {"agree": 6, "disagree": 0}}, "PBEsol against r²SCAN+rVV10": {"on_each_member's_sign": {"agree": 4, "disagree": 0}, "on_each_pair's_order": {"agree": 6, "disagree": 0}, "mean_difference": 50.1, "mean_absolute_difference_as_percent_of_the_mean_size": 29.8, "mean_absolute_difference_in_changes_between_members_as_percent_of_their_mean_size": 40.0}, "LDA against r²SCAN+rVV10": {"on_each_member's_sign": {"agree": 4, "disagree": 0}, "on_each_pair's_order": {"agree": 6, "disagree": 0}, "mean_difference": -13.4, "mean_absolute_difference_as_percent_of_the_mean_size": 10.1, "mean_absolute_difference_in_changes_between_members_as_percent_of_their_mean_size": 14.9}}}, {"quantity": "the gap, in eV", "methods_and_checks": [{"for": ["n = 0"], "about": "DFT in VASP at 0 K, in small ordered cells, from structures that the learned potential PET-MAD proposed. Each functional has its own relaxations, but for the hybrids and any G₀W₀, which are on the r²SCAN+rVV10 structures. Of the checks against measurements that bear on such cells, HSE06 passed 1 and missed none, as the members' records say."}, {"for": ["n = 1 in 16 formula units, Ti₁₅ScHO₃₂", "n = 1 in 8 formula units, Ti₇ScHO₁₆", "n = 2 in 8 formula units, Ti₆Sc₂H₂O₁₆"], "about": "DFT in VASP at 0 K, in small ordered cells, from structures that the learned potential PET-MAD proposed. Each functional has its own relaxations, but for the hybrids and any G₀W₀, which are on the r²SCAN+rVV10 structures. Of the checks against measurements that bear on such cells, HSE06 passed 1 and missed none, as the members' records say. A doped cell is one arrangement in one shape of cell, either of which can decide the sign of a change."}], "members": [{"member": "n = 0", "note": "Its own record lists a doubt.", "r²SCAN+rVV10": 2.21, "PBEsol": 1.87, "LDA": 1.84, "HSE06": 3.4, "dielectric-dependent hybrid": 3.0, "G₀W₀": 3.56}, {"member": "n = 1 in 16 formula units, Ti₁₅ScHO₃₂", "note": "Its own record lists a doubt.", "r²SCAN+rVV10": 2.28, "PBEsol": 1.95, "LDA": 1.94, "HSE06": 3.47, "dielectric-dependent hybrid": 3.16}, {"member": "n = 1 in 8 formula units, Ti₇ScHO₁₆", "r²SCAN+rVV10": 2.52, "PBEsol": 2.15, "LDA": 2.14, "HSE06": 3.71, "dielectric-dependent hybrid": 3.47}, {"member": "n = 2 in 8 formula units, Ti₆Sc₂H₂O₁₆", "note": "As the cell repeats, its added Sc atoms form endless rows of sites under 4.7 Å apart.", "r²SCAN+rVV10": 2.95, "PBEsol": 2.59, "LDA": 2.58, "HSE06": 4.15, "dielectric-dependent hybrid": 4.08}], "agreement": {"margin": 0.02, "all methods": {"on_each_member's_sign": {"agree": 4, "disagree": 0}, "on_each_pair's_order": {"agree": 6, "disagree": 0}}, "PBEsol against r²SCAN+rVV10": {"on_each_member's_sign": {"agree": 4, "disagree": 0}, "on_each_pair's_order": {"agree": 6, "disagree": 0}, "mean_difference": -0.35, "mean_absolute_difference_as_percent_of_the_mean_size": 14.1, "mean_absolute_difference_in_changes_between_members_as_percent_of_their_mean_size": 5.7}, "LDA against r²SCAN+rVV10": {"on_each_member's_sign": {"agree": 4, "disagree": 0}, "on_each_pair's_order": {"agree": 6, "disagree": 0}, "mean_difference": -0.365, "mean_absolute_difference_as_percent_of_the_mean_size": 14.7, "mean_absolute_difference_in_changes_between_members_as_percent_of_their_mean_size": 4.9}, "HSE06 against r²SCAN+rVV10": {"on_each_member's_sign": {"agree": 4, "disagree": 0}, "on_each_pair's_order": {"agree": 6, "disagree": 0}, "mean_difference": 1.19, "mean_absolute_difference_as_percent_of_the_mean_size": 47.9, "mean_absolute_difference_in_changes_between_members_as_percent_of_their_mean_size": 1.2}, "dielectric-dependent hybrid against r²SCAN+rVV10": {"on_each_member's_sign": {"agree": 4, "disagree": 0}, "on_each_pair's_order": {"agree": 6, "disagree": 0}, "mean_difference": 0.938, "mean_absolute_difference_as_percent_of_the_mean_size": 37.7, "mean_absolute_difference_in_changes_between_members_as_percent_of_their_mean_size": 44.3}}}]}